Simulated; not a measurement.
{"formula": "CrTe2", "space_group": "P-3m1", "property": "relaxed structure and ground state", "method": {"name": "MS2", "program": "VASP 6.6.1", "in_general": "The crystal is relaxed with density functional theory in VASP, a plane-wave PAW code, using MS2, a meta-GGA functional, with spin. DFT starts from a learned potential's guess (PET-MAD or PET-OMat) where that lies near the starting structure, and from the starting structure too where the guess goes far. A few collinear magnetic orders are tried wherever a moment survives, and the relaxation keeps the starting symmetry unless such an order lowers it. All this is at 0 K, for perfectly ordered crystals, without zero-point energy, spin–orbit coupling, a Hubbard U or long-range dispersion forces. VASP gives the energies, forces and stresses, and our own optimiser moves the atoms and the cell, with the stress corrected for the finite cutoff. In our tests, runs on one structure settled in states up to 0.17 eV per atom apart, and volumes were up to 8% too small.", "caveats": ["The ground state's runs didn't search the filling of the open d or f shell, so a state of lower energy, perhaps with a gap, may have been missed.", "In our tests on magnetic metals, MS2's runs in VASP on one structure settled in states up to 0.17 eV per atom apart."]}, "structure": {"cell": {"a": 3.795, "c": 6.042}, "sites": [["Cr", "1a", 0, 0, 0], ["Te", "2d", "1/3", "2/3", 0.2556]], "relaxed_in": "MS2", "starting_structure": "a calculated one from the Materials Project", "before_relaxation": {"space_group": "P-3m1", "cell": {"a": 3.863, "c": 6.2}, "sites": [["Cr", "1a", 0, 0, 0], ["Te", "2d", "1/3", "2/3", 0.2479]]}}, "values": {"volume_Å3_per_atom": 25.12, "density_g_per_cm3": 6.77, "formation_energy_eV_per_atom": -0.301, "band_gap_eV": 0.0, "magnetic_order": "ferromagnetic", "net_spin_moment_μB_per_formula_unit": 2.54, "largest_atomic_spin_moment_μB": 2.68}, "notes_on_the_results": {"notes": ["Relaxed CrTe₂: space group P-3m1, 3 atoms in the primitive cell, 25.12 Å³ per atom, 6.77 g/cm³", "Neighbours: Cr has 6 Te at 2.68 Å [CrTe₆ octahedron]. Te has 3 Cr at 2.68 Å. The shortest Cr–Cr distance is 3.79 Å.", "The strongest bonds, judged by their lengths, form layers, and the shortest contact between those is Te–Te at 3.68 Å.", "Formation energy: −0.301 eV per atom, from antiferromagnetic bcc Cr (space group Im-3m) and trigonal Te (space group P3_121).", "Magnetism: ferromagnetic, with a net moment of 2.54 μB per formula unit (μ₀M = 0.393 T). The moments within atomic spheres, whose radii are about 0.4 of each atom's shortest bond and so grow with it, are Cr 2.68, Te −0.12 μB.", "This is the lowest state found from eight collinear starts. On the structure relaxed from parallel spins, rougher runs with fewer k-points give the states these energies in meV per Cr, by the share of Cr–Cr pairs that are opposed: parallel, 0; none at 3.81 Å, all at 6.02 Å and none at 6.60 Å, +11.3; 1/3 at 3.81 Å, none at 6.02 Å and 2/3 at 6.60 Å, +33; 2/3 at 3.81 Å, none at 6.02 Å and 1/3 at 6.60 Å, +46. With each relaxed and with the full k-points, the best other state lies 15.6 meV per Cr higher. The list leaves out further states, from +49 up.", "Band gap (MS2): none, so it is a metal. The density of states at the Fermi level, averaged over about 0.1 eV, is 0.42 per eV per atom. Its spin polarisation is 29%, in favour of the majority spin."]}, "run_times": {"this_calculation": ["VASP, MS2 single point, 6 runs (light settings): from 84 s (3 atoms, 75 k-points, spin-polarised) to 5.8 min (6 atoms, 225 k-points, spin-polarised) on 4 vCPUs, summing to 18 min.", "VASP, MS2 single point, 5 runs (spin-polarised, light settings): from 3.6 min (6 atoms, 288 k-points) to 9.3 min (12 atoms, 144 k-points) on 16 vCPUs, summing to 33 min.", "The learned potential PET-OMat, finite-difference Hessian to precondition DFT's relaxation, 4 runs: from 6 s to 9 s (both of those: 3 atoms) on 4 vCPUs (AMD EPYC), summing to 29 s.", "VASP, MS2 relaxation, 4 runs (spin-polarised): from 5.8 min (3 atoms, 288 k-points, 4 steps) to 16 min (6 atoms, 882 k-points, 3 steps) on 16 vCPUs, summing to 46 min.", "VASP, MS2 single point with band energies (3 atoms, 1,764 k-points, bands at 190 k-points, spin-polarised): 5.9 min on 16 vCPUs (Intel Xeon).", "Together these used 24 vCPU-hours."]}}